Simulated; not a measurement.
{"material": "amorphous Si₂₉In₂₀Te₅₁", "nominal_atomic_percent": {"In": 20.0, "Si": 29.0, "Te": 51.0}, "how_its_cells_were_made": "A learned potential (a NEP) cooled 6 melts of about 100 atoms (starting temperature 1200 K) at 0.7 K/ps, under 0.3 GPa, and another, PET-MAD, annealed them. VASP, in r²SCAN+rVV10 without spin, then relaxed each glass's atoms and volume at 0 K. The melts were cooled under a load, which was chosen to bring six trial glasses near their measured densities. So fast a quench leaves more disorder than a real glass has, and the composition may really crystallise or unmix.", "cell": "Number 5 of 6. One cell's values scatter about the glass's.", "atoms_in_the_cell": {"In": 20, "Si": 29, "Te": 51}, "structure": {"method": "A learned potential's quench, last relaxed in r²SCAN+rVV10 by our DFT code.", "cubic_cell_side_angstrom": 14.812, "positions_angstrom": {"In": [[3.75, 5.14, 10.83], [9.94, 12.33, 9.63], [9.08, 14.05, 3.02], [3.6, 8.93, 4.46], [7.08, 10.47, 6.84], [7.49, 2.74, 1.73], [3.48, 2.9, 0.23], [0.92, 8.0, 13.34], [14.47, 9.77, 7.81], [13.2, 13.36, 4.34], [4.88, 12.62, 9.11], [6.72, 6.77, 3.14], [14.28, 6.45, 2.66], [13.63, 3.49, 7.3], [4.81, 7.22, 13.61], [0.83, 14.8, 4.65], [14.55, 11.22, 2.53], [11.32, 10.1, 7.9], [3.02, 12.6, 1.19], [9.48, 10.14, 4.13]], "Si": [[4.95, 2.28, 4.56], [12.45, 14.33, 0.33], [2.64, 14.55, 6.56], [2.09, 10.13, 10.8], [9.53, 2.09, 8.86], [7.62, 4.86, 12.78], [10.79, 5.91, 9.13], [6.32, 10.72, 1.47], [1.18, 13.92, 8.34], [6.96, 2.98, 5.49], [12.61, 3.4, 0.36], [10.09, 11.18, 14.35], [12.02, 7.47, 5.73], [11.6, 14.08, 12.93], [10.02, 2.65, 11.06], [1.82, 4.33, 4.86], [9.84, 5.75, 12.94], [7.4, 1.12, 8.47], [9.66, 8.03, 12.32], [3.82, 1.74, 6.63], [13.22, 2.65, 13.04], [12.81, 0.31, 10.02], [5.37, 2.29, 8.35], [11.73, 1.32, 11.85], [8.31, 9.93, 0.45], [11.63, 1.48, 1.41], [3.36, 9.15, 9.11], [11.04, 4.77, 11.18], [0.01, 14.42, 0.16]], "Te": [[2.5, 11.55, 3.73], [13.4, 9.43, 5.01], [0.08, 4.3, 0.94], [0.75, 12.1, 14.33], [5.69, 9.96, 9.64], [14.35, 8.7, 1.02], [6.31, 4.46, 7.43], [12.97, 6.8, 8.07], [5.54, 12.64, 0.03], [13.55, 4.62, 11.48], [7.18, 13.99, 10.05], [2.23, 5.38, 13.17], [0.56, 1.29, 13.11], [7.46, 9.11, 13.04], [3.88, 4.27, 3.38], [4.67, 8.8, 1.6], [2.35, 3.75, 7.25], [9.5, 8.31, 1.97], [10.98, 5.4, 0.37], [10.65, 12.33, 5.43], [0.23, 1.28, 9.26], [11.96, 5.66, 4.01], [2.93, 6.74, 8.68], [6.97, 11.52, 3.77], [1.25, 6.83, 4.85], [8.01, 0.69, 6.04], [6.37, 6.16, 11.01], [5.62, 0.73, 2.68], [2.32, 12.81, 10.45], [9.28, 13.04, 12.87], [9.39, 7.98, 9.76], [10.11, 4.14, 7.43], [13.01, 12.84, 11.14], [8.54, 4.12, 3.95], [13.96, 12.72, 7.51], [9.55, 8.04, 6.11], [6.41, 4.96, 0.22], [9.43, 1.4, 0.22], [2.44, 10.21, 7.03], [5.78, 7.93, 5.89], [4.76, 13.22, 6.4], [7.67, 2.48, 11.95], [11.59, 1.11, 3.87], [14.61, 9.12, 10.84], [14.67, 2.79, 4.4], [3.22, 9.81, 13.0], [11.57, 12.16, 1.39], [11.55, 9.54, 13.08], [1.81, 0.35, 1.87], [11.13, 0.22, 8.09], [3.98, 2.34, 10.46]]}}, "density": {"method": "The volume that VASP's r²SCAN+rVV10 gave after the learned potential's quench.", "known_error": "It was about 4% under the measured density in 32 chalcogenide glasses and films.", "g_per_cm3": 4.92}, "thermal_conductivity": {"method": "Calculated by the harmonic theory of Allen and Feldman, in r²SCAN+rVV10 without spin, by our plane-wave PAW DFT code. That relaxed the cell's atoms again at its volume, to 0.003 eV/Å, and found its force constants by perturbation theory, at 300 eV and Γ. They were interpolated to 4×4×4 wavevectors. The long-ranged forces of the Born charges are left out in this cell, where the filled and empty levels at that k-point, which may be a defect's, lie within 0.5 eV, and the levels there are smeared by 0.05 eV. A mode's diffusivity sums its couplings to the others by the heat flux, and we gave that sum's delta function a Gaussian's standard deviation of 0.33 meV, which is four spacings of the lower half of the modes. The modes have Bose–Einstein statistics, and the structure is frozen at every temperature. Anharmonicity, the long free paths of sound waves, any electrons' heat and a film's interfaces are left out.", "known_error": "It usually reads low, and it failed its check on changes. For about 35 chalcogenide glasses and films at room temperature, it gave a median of about 0.75 of the measured value, and 0.6 to 1.15 for eight in ten. Most bulk selenides read about 0.7, as did Ge₂Sb₂Te₅, the best-measured film, while one laboratory's films and two Te-rich glasses mostly read high. It followed the changes among bulk Ge–Ga–Se glasses, but among like tellurides it did worse than assuming none. Other temperatures are unchecked, and many such glasses soften or crystallise below 600 K.", "at_300_k_w_per_m_k": 0.139, "along_x_y_and_z_at_300_k_w_per_m_k": [0.138, 0.145, 0.135], "by_temperature_w_per_m_k": {"100 K": 0.129, "150 K": 0.135, "200 K": 0.137, "250 K": 0.139, "300 K": 0.139, "400 K": 0.14, "500 K": 0.141, "600 K": 0.141}}, "run_times": ["r²SCAN+rVV10 relaxation, perturbation theory and Allen–Feldman sums in our DFT code (100 atoms): 870 s on 16 vCPUs (AMD EPYC)."]}